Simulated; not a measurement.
{"formula": "In6Se7", "space_group": "P2_1/m", "property": "orbital make-up of the electronic states", "method": {"name": "r²SCAN+rVV10, with Löwdin's projections of the states", "program": "our DFT code", "known_error": "In our tests on 61 crystals, our DFT code and VASP agreed within 0.05 eV on a centre and 1 point on a share nine times in ten, but another choice of orbitals often changes a share by 10 to 60% of itself, and typically moves a centre by 0.1 eV, or by 0.3 for an early metal's d and 0.7 for a metal's p."}, "notes": ["Our DFT code projects the states on free atoms' orbitals, made orthogonal by Löwdin's method, and our own script averages over energy, so counts and shares are approximate.", "A shell's centre is the mean energy of the middle 80% of its filled states, over all its element's atoms, and its marks are the means around their 10% and 90% points. Its count includes its share of the bonds, so a formally empty shell has one too.", "Energies are from the Fermi level, and states are counted down to −17 eV. A shell may have gaps between its marks, so its centre is a mean and needn't be a level. Weight in a distant band can pull a mark far out, and the centre too.", "Densities of states are of both spins, and are converged to about 5%, except beside narrow peaks and in dips. Those at the Fermi level are averaged over about 0.1 eV, so beside a steep edge they take in its tail.", "The rest of the states lies in shells that aren't named, such as most elements' outer s, or in no orbital, as between the atoms.", "These states are calculated without spin–orbit coupling, which would split In 5p and Se 4p."], "caution": "The crystal's structure or ground state is in some doubt; see the notes after the results.", "values": {"filled_shells": {"In 5s": {"electrons_per_atom": 1.2, "centre_eV": -5.43, "lower_mark_eV": -9.8, "upper_mark_eV": -1.5}, "In 5p": {"electrons_per_atom": 1.5, "centre_eV": null, "lower_mark_eV": null, "upper_mark_eV": -1.9}, "Se 4p": {"electrons_per_atom": 4.5, "centre_eV": -3.11, "lower_mark_eV": -6.0, "upper_mark_eV": -1.4}}, "states_at_the_fermi_level_per_eV_per_atom": 0.004, "mean_states_per_eV_per_atom_in_ranges_from_the_fermi_level": {"−1.5 to 0 eV": 0.27, "−0.3 to 0 eV": 0.023, "0 to 0.3 eV": 0.016, "0 to 1.5 eV": 0.2}, "shares_at_the_fermi_level_percent": {"Se 4p": 49, "In 5s": 32, "In 5p": 13, "the rest": 5}, "states_at_the_fermi_level_per_eV_per_atom_of_its_element": {"In 5s": 0.003, "In 5p": 0.001, "Se 4p": 0.004}}, "structure": {"cell": {"a": 9.465, "b": 4.065, "c": 17.706, "beta": 100.79}, "sites": [["In", "2e", 0.0172, 0.25, 0.1048], ["In", "2e", 0.068, 0.25, 0.6253], ["In", "2e", 0.3279, 0.25, 0.967], ["In", "2e", 0.4711, 0.25, 0.7725], ["In", "2e", 0.6472, 0.25, 0.4529], ["In", "2e", 0.8187, 0.25, 0.6873], ["Se", "2e", 0.1219, 0.25, 0.8412], ["Se", "2e", 0.1636, 0.25, 0.4937], ["Se", "2e", 0.2429, 0.25, 0.2262], ["Se", "2e", 0.5308, 0.25, 0.0933], ["Se", "2e", 0.5559, 0.25, 0.5926], ["Se", "2e", 0.7539, 0.25, 0.3192], ["Se", "2e", 0.8303, 0.25, 0.9674]], "relaxed_in": "r²SCAN+rVV10", "starting_structure": "a calculated one from the Materials Project"}, "ground_state": {"method": "r²SCAN+rVV10", "program": "our DFT code", "energy_above_hull_meV_per_atom": 16, "magnetic_order": "none"}, "notes_on_the_results": {"notes": ["Part of In 5p lies far down, among the s bands, which pull its lower mark down to −13.6 eV, and can pull its centre too, which comes out at −5.68 eV, so neither is given as a value.", "Within 1.5 eV of the Fermi level the density of states, per eV and atom and averaged over about 0.1 eV, is highest (0.90) at the lower end of that range. Within 1.5 eV of the Fermi level it is lowest (0.003) at +0.05 eV.", "The remaining notes are on the crystal's structure and ground state.", "The ground state's bands, in r²SCAN+rVV10, touch or overlap only slightly, and that functional can close a real gap."]}, "run_times": {"this_property": ["Our DFT code, r²SCAN+rVV10 single point with density of states (26 atoms, 84 k-points, 448-point k-mesh for the density of states): 2.6 min on 16 vCPUs (AMD EPYC)."]}}